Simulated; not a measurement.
{"formula": "Hg2P3Cl", "space_group": "C2/c", "property": "self-trapping of a carrier as a small polaron", "of": {"carrier": "hole"}, "method": {"name": "r²SCAN supercell at one k-point, searched from several distortions in PBEsol, with the carrier's self-interaction avoided by taking its energy from an orbital of the distorted, neutral cell and its forces from a run with a twentieth of it", "program": "VASP 6.6.1, with our DFT code for the permittivities", "known_error": "In 34 cases in oxides and halides, of which only three were free holes, it agreed with measurement on whether a carrier traps itself."}, "notes": ["The values leave out spin–orbit coupling.", "The remaining notes are on the crystal's structure and ground state.", "The gap in r²SCAN is typically 20 to 30% too narrow, by our tests."], "values": {"trapping_energy_eV": 0.0}, "structure": {"cell": {"a": 7.902, "b": 8.888, "c": 7.697, "beta": 97.99}, "sites": [["Hg", "8f", 0.2238, 0.1352, 0.1673], ["P", "4e", 0, 0.306, 0.25], ["P", "8f", 0.117, 0.4426, 0.4736], ["Cl", "4e", 0, 0.8722, 0.25]], "relaxed_in": "r²SCAN", "starting_structure": "a calculated one from the Materials Project"}, "ground_state": {"method": "r²SCAN", "program": "our DFT code", "energy_above_hull_meV_per_atom": 0, "magnetic_order": "none"}, "notes_on_the_results": {"notes": ["The supercell has 48 atoms, and its images lie 10.2 Å apart. In that cell, at one mean-value k-point, away from Γ, VASP relaxed eight starting distortions with PBEsol, in which none bound the hole, and then the likeliest of them with r²SCAN. In r²SCAN, at that k-point, the undistorted cell's highest filled orbital is 61% on P, 30% on Hg and 9% on Cl, counting only what lies within spheres about the atoms.", "No self-trapped hole was found. From the likeliest starting structure it spread too far to count as localised in both functionals, even when the forces that it exerts on the atoms were artificially increased. So the trapping energy is given as 0. A large polaron, wider than the cell, isn't ruled out.", "A starting distortion around a single atom was calculated for P, Hg and Cl. The valence-band top is mixed with Hg's 5d levels, which r²SCAN puts too high. That favours a free hole, so a hole that would trap itself may have been missed."]}, "run_times": {"this_property": ["Our DFT code, r²SCAN single point (12 atoms, 36 k-points): 8 s on 4 vCPUs (AMD EPYC).", "Our DFT code, r²SCAN single point (12 atoms, 192 k-points): 7 s on 16 vCPUs (AMD EPYC).", "Our DFT code, r²SCAN DFPT Γ-point phonons, permittivity and Born charges with their ground state (12 atoms, 60 k-points, further k-points of its own for the field's response): 69 s on 16 vCPUs (Intel Xeon)."]}}